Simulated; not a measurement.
{"formula": "Cu5Sn", "space_group": "C2/m", "property": "Mössbauer parameters", "of": {"nucleus": "119Sn"}, "method": {"name": "r²SCAN", "program": "dft", "known_error": "In our tests its isomer shifts missed 27 measured ones by 0.12 mm/s on average, and its splittings were typically a quarter off, and too large for tin(II)."}, "notes": ["The parameters are for atoms at rest. Velocities are for the γ ray of 23.87 keV. The splitting has the sign of eQVzz, for the excited level's tabulated quadrupole moment Q of −132 mb (Stone, IAEA, INDC(NDS)-0833, 2021).", "The isomer shift is against CaSnO₃ or SnO₂, from the density at the nucleus by a straight line that is fitted to the measured shifts of 27 sites. How well it ranks similar crystals hasn't been tested.", "Spin–orbit coupling is left out, which can move the gradients at and beside Sn. In our tests it moved some heavy elements' by next to nothing, and Bi's in Bi₂Se₃ by over half.", "The remaining notes are on the crystal's structure and ground state.", "r²SCAN puts grey tin, the reference for Sn, about 0.1 eV per atom too far below white tin, the metal (against the real difference in Mehl et al., arXiv:2010.07168). So a metal's formation energy can be about 0.1 eV too high for each Sn atom, as our fit to measured intermetallics also finds, with a wide scatter. That changes its energy above the hull only where elemental Sn is a competing phase."], "structure": {"cell": {"a": 8.306, "b": 3.738, "c": 5.345, "beta": 108.03}, "sites": [["Cu", "2a", 0, 0, 0], ["Cu", "4i", 0.3285, 0, 0.1515], ["Cu", "4i", 0.3341, 0, 0.6857], ["Sn", "2c", 0, 0, 0.5]], "relaxed_in": "r²SCAN", "starting_structure": "a calculated one from the Alexandria database"}, "values": {"sites": {"Sn": {"isomer_shift_mm_per_s": 1.54, "quadrupole_splitting_mm_per_s": 0.28, "Vzz_1e21_V_per_m2": -3.1, "asymmetry": 0.69, "Vzz_axis": "at 14° to its shortest bond (to Cu)"}}}, "ground_state": {"method": "r²SCAN", "program": "dft", "energy_above_hull_meV_per_atom": 48, "magnetic_order": "none"}, "notes_on_the_results": {"notes": ["At Sn, a coarser mesh of k-points changes the quadrupole splitting by 0.04 mm/s.", "By Löwdin's projections, Sn's valence shell holds 1.53 s and 3.45 p electrons, of which the p orbital along the axis of Vzz holds 1.19 electrons, and the two across it 1.13 each on average. These counts move charge from anions to cations, so they compare only between sites with like neighbours, and to about 0.03 electron. In our tests an imbalance of under 0.2 electron followed the gradient poorly. In a few test crystals an s electron was worth about +3.6 mm/s of shift, and a p electron −0.4.", "The remaining notes are on the crystal's structure and ground state.", "Another structure of this formula, one from our own calculations in space group P-62m, lies 6 meV per atom below the crystal."]}, "run_times": {"this_property": ["r²SCAN single point with electric field gradients, 2 runs (6 atoms): 18 s (2,304 k-points) and 39 s (5,184 k-points) on 16 vCPUs (AMD EPYC).", "r²SCAN single point (6 atoms, 1,200 k-points): 50 s on 4 vCPUs (AMD EPYC).", "Together these used 19 vCPU-minutes."]}}